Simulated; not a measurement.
{"formula": "CrFe3", "space_group": "Pm-3n", "property": "relaxed structure and formation energy", "method": {"name": "r²SCAN", "program": "dft", "known_error": "On magnetic metals in our tests, it missed measured formation enthalpies by 0.08 eV per atom and volumes by 2% on average. Its competing phases and elements may have used any of our builds. Put on one zero, their energies agreed within 0.13 meV per atom in nine of ten, but about one magnetic run in fifty ended in another state."}, "notes": ["A learned potential took the relaxation's first steps, and DFT finished it. No distortion of lower symmetry was looked for, except any that an order of spins or orbitals brings, so the crystal may be unstable against one.", "The hull is built from a list of measured and predicted phases of these elements, in the same method. Most of those were relaxed by a learned potential and then loosely by DFT, which in a few left the potential's cell as it was.", "In our tests the cohesive energies of 22 transition metals missed by 0.4 eV per atom on average, and a compound carries its elements' errors in proportion.", "The states at the Fermi level are averaged over about 0.1 eV.", "The formation energy is relative to antiferromagnetic bcc Cr and ferromagnetic bcc Fe.", "r²SCAN puts the magnetic metals Cr, Fe and Co too low in energy beside many of their compounds, so one that has been made can seem unstable, most of all where that element is among its competing phases. In our tests, the formation energies of CoSb, Co₂P, Zr₂Co, HfCo₂, FeGe, FeSi and Cr₃Si lay about 0.1 to 0.2 eV per atom above measured ones, but those of Pt's alloys with Cr or Fe (CrPt₃, FePt, FePt₃ and Fe₃Pt) lay about as far below.", "r²SCAN can give a metal moments that are too large, or that the real one lacks, and can choose the wrong order."], "structure": {"cell": {"a": 4.599}, "sites": [["Cr", "2a", 0, 0, 0], ["Fe", "6c", 0.25, 0, 0.5]], "relaxed_in": "r²SCAN", "before_relaxation": {"source": "a calculated one from the Alexandria database", "space_group": "Pm-3n", "cell": {"a": 4.532}, "sites": [["Cr", "2a", 0, 0, 0], ["Fe", "6c", 0.25, 0, 0.5]]}}, "values": {"formation_energy_eV_per_atom": 0.1, "energy_above_hull_meV_per_atom": 100, "cohesive_energy_eV_per_atom": 4.27, "band_gap_eV": 0.0, "states_at_fermi_level_per_eV_per_atom": 0.52, "unenhanced_sommerfeld_coefficient_mJ_per_K2_per_mol_of_atoms": 1.23, "density_g_per_cm3": 7.49, "volume_Å3_per_atom": 12.16, "magnetic_order": "ferrimagnetic", "kind_of_order_is_decided_in_this_method": true, "net_moment_μB_per_formula_unit": 5.55, "dimensions_of_bonding": 3, "is_polar": false, "nearest_neighbours_Å": {"Fe–Fe": 2.3, "Cr–Fe": 2.57}, "neighbours": {"Cr": "12 Fe at 2.57 Å [icosahedron]", "Fe": "10 Fe (2 at 2.30 and 8 at 2.82 Å) and 4 Cr at 2.57 Å"}, "shortest_distances_of_other_pairs_Å": {"Cr–Cr": 3.98}, "lowest_mixture_of_other_formulas": [{"formula": "Fe", "share_of_atoms": 0.75}, {"formula": "Cr", "share_of_atoms": 0.25}], "energy_above_that_mixture_meV_per_atom": 100}, "notes_on_the_results": {"notes": ["Another structure of this formula, one from Alexandria in space group Cmmm, lies 20 meV per atom above the crystal."]}, "run_times": {"relaxation_and_ground_state": ["The learned potential PET-OMat, first guess at the structure, which DFT may not use (8 atoms): 9 s on 4 vCPUs (AMD EPYC).", "r²SCAN single point (8 atoms, 5×5×5 k-mesh, spin-polarised): 51 s on 4 vCPUs (AMD EPYC).", "r²SCAN relaxation (8 atoms, 500 k-points, spin-polarised, 7 steps): 22 s on 4 vCPUs (AMD EPYC).", "r²SCAN relaxation (8 atoms, 500 k-points, spin-polarised, 7 steps): 11 s on 16 vCPUs (AMD EPYC).", "r²SCAN single point, 19 runs (8 atoms): from 7 s (500 k-points, light settings) to 75 s (500 k-points, spin-polarised, light settings) on 4 vCPUs (AMD EPYC), summing to 7.4 min.", "r²SCAN single point, 3 runs (spin-polarised, light settings): from 16 s (16 atoms, 6×6×6 k-mesh) to 27 s (8 atoms, 500 k-points) on 16 vCPUs (AMD EPYC), summing to 67 s.", "r²SCAN single point with band energies (8 atoms, 11×11×11 k-mesh, bands at 91 k-points, spin-polarised): 9 s on 16 vCPUs (AMD EPYC).", "Together these used 58 vCPU-minutes."]}}